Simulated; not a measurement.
{"material": "amorphous SiO₂/largely crystalline HfO₂ with an oxide layer of 75% Sn and 25% Mg", "family": "dipole layers between amorphous silica and largely crystalline hafnia", "design": {"dopant": "Sn", "codopant": "Mg", "share": 25}, "added_cations_1e14_per_cm2": {"Mg": 1.81, "Sn": 5.44}, "method": "Learned potentials made this structure. NEP89 quenched the two films, and PET-MAD relaxed them, and then, with every mass set to 25 u, melted the middle of the stack at 5000 K, held it at 3200 K for 4.5 ps, cooled it to 1400 K in 9 ps and then to 100 K, and relaxed it. r²SCAN at 500 eV (PAW, Γ point, dipole correction) then relaxed it for up to 12 steps, towards 0.12 eV/Å. Atoms tagged 0 stayed where the potentials put them, and those tagged 2 moved as one body. The undoped stacks' and crystalline oxides' values were calculated beforehand in the DFT code, with the same PAW files. A threshold shift is the vacuum step of a blank, which is the same stack with a layer of HfO₂, less this stack's.", "check_against_measurements": "This method missed its check: for six elements, differences between mean shifts were 0.32 V off, where 0.25 was allowed and predicting no change gives 0.44. That supports a large change's direction, and not its size. The other quantities are unchecked. No measured shift was compared for Sn.", "limits": "There is no silicon channel, gate metal or fixed charge, and the layer was put at the interface by hand. The potentials have no explicit long-range electrostatics. PET-MAD's energies favour large dipoles more than r²SCAN's do, so it probably exaggerates differences between layers. The slab's free faces can set its gap. The melt's height is fixed by an assumed volume for each oxide, which the added thickness mostly repeats.", "note": "This is one small glass. Its step scatters from glass to glass by 0.6 to 1.2 V, depending on the layer, so only the mean of many is a prediction. A state's shares are as the DFT code divides it among the atoms, and another division would give other shares.", "zero_of_the_shifts": "The blank only adds HfO₂ to HfO₂, which should shift nothing, yet its vacuum step lies 0.26 ± 0.05 V from that of the stack with no layer, for an unknown cause. So the zero of these shifts is unsure by about that much, and those from the blank were mostly more negative than the measured ones. This layer's mean shift is negative from the blank and positive from the stack with no layer, so the calculation doesn't show which way it moves a threshold.", "threshold_shift_of_all_cells_V": {"mean": -0.098, "standard_error": 0.077, "cells": 116, "mean_from_the_stack_with_no_layer": 0.179}, "r2SCAN": {"vacuum_step_hafnia_less_silica_eV": -1.962, "slab_gap_eV": 2.129, "highest_filled_state_shares": {"O": 0.95, "Si": 0.04, "Hf": 0.0, "Sn": 0.0, "Mg": 0.01}, "lowest_empty_state_shares": {"O": 0.57, "Si": 0.02, "Hf": 0.04, "Sn": 0.36, "Mg": 0.01}, "threshold_shift_V": 1.195, "largest_force_left_eV_per_angstrom": 0.078, "dopants": {"Mg": {"effective_coordination_number": 3.8, "oxygen_bond_angstrom": 1.97, "share_of_its_oxygens_on_Si": 0.75, "share_of_its_oxygens_on_Hf": 0.12}, "Sn": {"effective_coordination_number": 5.21, "oxygen_bond_angstrom": 2.049, "share_of_its_oxygens_on_Si": 0.42, "share_of_its_oxygens_on_Hf": 0.5}}, "Si_O_Si_bridges": 38, "oxygens_on_one_Si": 19, "O_O_bonds": 0}, "structure_from_the_learned_potentials": {"cell_angstrom": [10.5, 10.5, 29.0], "elements": "O Si Si O O Si Si O O Si O O O O O O Si Si O O O O O Si O O O O O Si O O Si Si Si O O O O O Si O Si O O Si O Si O O O O O O Si Si Si O Si O Si O O O O O Si Si Si O O O O O Hf O O O O O Hf O Hf O Hf O O O O Hf O O O O O Hf O Hf Hf O Hf O O Hf Hf O O O O Hf O O Hf O O Hf Hf O Hf Hf O Hf Hf O O O Hf O O O O Hf O Hf O O Hf Hf O O O O O O O O Sn O O Sn Sn O Sn O O Mg Mg O O Sn O O O O Sn O", "tags": "1000100101101101111100110000111110100111001011001001100111001011001001112222122121212212112222211222212112121122122112121111112121122112221111111111111111111111111111", "positions_angstrom": [[2.776, 3.192, 12.536], [0.858, 0.258, 6.499], [0.683, 7.931, 6.151], [0.767, 7.976, 7.781], [0.779, 1.135, 15.963], [5.648, 7.048, 6.406], [1.409, 3.101, 6.564], [1.296, 5.243, 12.736], [6.904, 7.275, 5.353], [1.415, 3.717, 13.308], [7.676, 7.783, 15.674], [8.52, 2.298, 8.026], [6.251, 10.142, 11.87], [5.948, 10.322, 18.061], [2.857, 6.079, 7.871], [4.9, 1.611, 12.31], [8.396, 4.34, 15.843], [6.439, 1.273, 11.756], [6.267, 5.56, 11.453], [1.884, 7.63, 12.289], [10.346, 3.455, 6.306], [1.143, 9.414, 5.617], [1.666, 3.723, 14.916], [10.129, 10.408, 10.896], [4.306, 6.373, 5.75], [8.108, 4.556, 6.805], [7.948, 8.412, 7.438], [8.141, 2.042, 5.553], [7.638, 7.79, 11.336], [7.721, 2.679, 9.439], [6.7, 1.642, 10.167], [8.807, 5.457, 11.894], [2.398, 6.105, 11.956], [8.178, 8.204, 5.817], [7.32, 9.313, 10.95], [1.36, 10.481, 8.022], [1.685, 6.778, 5.623], [3.401, 9.805, 12.12], [6.642, 9.354, 9.468], [9.398, 5.604, 16.346], [8.206, 0.493, 6.107], [6.148, 6.028, 7.554], [7.722, 6.196, 10.962], [6.993, 0.261, 7.202], [0.642, 9.771, 12.061], [2.556, 6.559, 16.653], [1.627, 2.932, 8.151], [8.802, 3.104, 6.63], [10.044, 9.27, 9.693], [5.395, 8.51, 7.135], [6.852, 3.969, 9.056], [8.914, 3.123, 10.431], [2.09, 8.887, 9.971], [9.749, 0.4, 6.621], [2.838, 5.842, 6.277], [4.175, 2.768, 13.197], [5.367, 5.518, 12.799], [3.878, 6.014, 12.492], [6.639, 9.308, 7.87], [1.596, 1.596, 5.931], [2.06, 9.125, 11.574], [2.412, 4.269, 5.991], [5.878, 6.441, 13.99], [5.894, 10.393, 14.649], [9.667, 7.594, 5.628], [8.064, 9.692, 5.112], [1.842, 5.461, 8.987], [0.899, 9.18, 8.872], [7.376, 5.182, 8.122], [8.017, 6.097, 9.345], [3.758, 1.868, 14.534], [0.375, 5.007, 9.103], [4.6, 6.55, 22.077], [4.27, 8.3, 23.888], [3.121, 10.05, 23.462], [7.078, 4.8, 23.841], [8.484, 8.379, 20.34], [9.523, 8.303, 23.885], [7.121, 10.053, 21.882], [8.434, 1.322, 19.087], [0.457, 1.3, 22.355], [3.831, 6.799, 19.31], [5.714, 4.799, 22.363], [5.98, 8.395, 20.097], [3.124, 3.05, 23.459], [1.826, 4.805, 23.838], [0.638, 2.909, 18.066], [7.127, 6.544, 21.88], [5.754, 3.013, 18.381], [7.447, 9.928, 19.699], [4.597, 3.05, 22.069], [4.596, 10.053, 22.077], [9.848, 6.554, 22.072], [1.825, 1.3, 23.828], [9.522, 4.805, 23.888], [1.768, 10.203, 19.819], [6.016, 4.799, 20.241], [8.377, 6.55, 23.465], [5.712, 1.302, 22.366], [9.52, 1.296, 23.883], [8.375, 3.051, 23.47], [3.244, 0.682, 16.957], [1.872, 3.054, 21.875], [1.895, 3.017, 19.714], [4.7, 4.862, 18.662], [7.127, 3.051, 21.883], [6.01, 1.221, 20.241], [9.848, 3.054, 22.079], [0.661, 1.359, 20.305], [10.025, 4.738, 18.203], [9.841, 10.05, 22.067], [7.081, 8.3, 23.834], [6.003, 6.541, 15.93], [1.872, 10.047, 21.874], [1.876, 6.55, 21.875], [7.217, 2.936, 19.752], [7.629, 6.662, 19.786], [4.266, 1.305, 23.887], [4.752, 8.337, 18.419], [3.124, 6.549, 23.463], [4.081, 5.854, 16.809], [4.538, 1.272, 18.563], [1.952, 6.444, 19.784], [0.217, 8.558, 15.821], [9.414, 6.692, 18.632], [8.677, 3.927, 14.368], [0.462, 4.804, 22.36], [8.403, 0.556, 16.105], [1.828, 8.302, 23.832], [6.887, 4.778, 16.166], [1.133, 8.269, 20.17], [8.375, 10.05, 23.464], [7.078, 1.304, 23.842], [9.268, 7.681, 16.861], [3.608, 9.779, 19.145], [4.268, 4.796, 23.882], [0.461, 8.304, 22.357], [5.71, 8.301, 22.363], [8.462, 4.533, 19.47], [0.565, 10.26, 18.14], [6.259, 6.519, 18.216], [3.153, 1.492, 19.952], [0.165, 2.901, 12.754], [2.532, 9.504, 14.672], [5.194, 3.989, 13.381], [3.316, 3.135, 17.812], [6.905, 9.764, 16.26], [2.697, 8.109, 17.293], [7.446, 2.125, 12.649], [1.718, 9.8, 16.493], [8.826, 3.537, 12.448], [2.1, 6.546, 15.166], [9.708, 1.337, 17.39], [5.305, 8.401, 16.474], [8.115, 9.025, 17.887], [0.255, 2.927, 9.516], [1.297, 7.946, 14.21], [8.91, 3.287, 17.019], [2.545, 5.811, 10.374], [4.138, 10.368, 13.864], [3.185, 4.58, 19.94], [8.575, 10.296, 11.327], [0.256, 1.226, 10.369], [1.512, 5.85, 17.778], [2.355, 2.395, 16.186], [0.632, 4.81, 20.108]]}, "structure_after_r2SCAN": {"cell_angstrom": [10.5, 10.5, 29.0], "elements": "O Si Si O O Si Si O O Si O O O O O O Si Si O O O O O Si O O O O O Si O O Si Si Si O O O O O Si O Si O O Si O Si O O O O O O Si Si Si O Si O Si O O O O O Si Si Si O O O O O Hf O O O O O Hf O Hf O Hf O O O O Hf O O O O O Hf O Hf Hf O Hf O O Hf Hf O O O O Hf O O Hf O O Hf Hf O Hf Hf O Hf Hf O O O Hf O O O O Hf O Hf O O Hf Hf O O O O O O O O Sn O O Sn Sn O Sn O O Mg Mg O O Sn O O O O Sn O", "tags": "1000100101101101111100110000111110100111001011001001100111001011001001112222122121212212112222211222212112121122122112121111112121122112221111111111111111111111111111", "positions_angstrom": [[2.803, 3.311, 12.463], [0.858, 0.258, 6.499], [0.683, 7.931, 6.151], [0.767, 7.976, 7.781], [0.865, 1.258, 15.903], [5.648, 7.048, 6.406], [1.409, 3.101, 6.564], [1.313, 5.37, 12.734], [6.904, 7.275, 5.353], [1.446, 3.828, 13.25], [7.756, 7.915, 15.584], [8.52, 2.298, 8.026], [6.246, 10.2, 11.881], [6.048, 10.46, 17.988], [2.857, 6.079, 7.871], [4.93, 1.718, 12.271], [8.472, 4.464, 15.783], [6.47, 1.332, 11.744], [6.261, 5.628, 11.394], [1.911, 7.765, 12.291], [10.346, 3.455, 6.306], [1.143, 9.414, 5.617], [1.705, 3.82, 14.855], [10.111, 10.448, 10.866], [4.306, 6.373, 5.75], [8.108, 4.556, 6.805], [7.948, 8.412, 7.438], [8.141, 2.042, 5.553], [7.639, 7.836, 11.329], [7.737, 2.693, 9.429], [6.728, 1.654, 10.159], [8.792, 5.512, 11.877], [2.384, 6.241, 11.926], [8.178, 8.204, 5.817], [7.304, 9.354, 10.948], [1.36, 10.481, 8.022], [1.685, 6.778, 5.623], [3.408, 9.958, 12.07], [6.621, 9.376, 9.47], [9.468, 5.729, 16.28], [8.206, 0.493, 6.107], [6.148, 6.028, 7.554], [7.724, 6.251, 10.929], [6.993, 0.261, 7.202], [0.65, 9.876, 12.037], [2.643, 6.69, 16.594], [1.627, 2.932, 8.151], [8.802, 3.104, 6.63], [10.048, 9.27, 9.701], [5.395, 8.51, 7.135], [6.852, 3.969, 9.056], [8.921, 3.177, 10.41], [2.101, 8.938, 9.964], [9.749, 0.4, 6.621], [2.838, 5.842, 6.277], [4.194, 2.887, 13.135], [5.359, 5.638, 12.732], [3.889, 6.146, 12.382], [6.639, 9.308, 7.87], [1.596, 1.596, 5.931], [2.072, 9.246, 11.55], [2.412, 4.269, 5.991], [5.872, 6.588, 13.908], [5.948, 10.575, 14.628], [9.667, 7.594, 5.628], [8.064, 9.692, 5.112], [1.793, 5.517, 8.961], [0.899, 9.18, 8.872], [7.376, 5.182, 8.122], [8.022, 6.117, 9.323], [3.785, 1.986, 14.47], [0.336, 5.023, 9.038], [4.712, 6.672, 22.009], [4.382, 8.421, 23.82], [3.233, 10.172, 23.394], [7.19, 4.922, 23.774], [8.576, 8.504, 20.281], [9.635, 8.424, 23.817], [7.233, 10.175, 21.815], [8.528, 1.456, 19.017], [0.569, 1.422, 22.288], [3.927, 6.93, 19.256], [5.826, 4.921, 22.296], [6.085, 8.514, 20.021], [3.236, 3.171, 23.392], [1.938, 4.927, 23.77], [0.708, 3.029, 18.01], [7.239, 6.666, 21.813], [5.843, 3.145, 18.315], [7.546, 10.056, 19.634], [4.709, 3.172, 22.001], [4.708, 10.174, 22.01], [9.96, 6.675, 22.004], [1.937, 1.422, 23.76], [9.634, 4.927, 23.821], [1.882, 10.325, 19.756], [6.112, 4.924, 20.171], [8.489, 6.672, 23.397], [5.824, 1.424, 22.299], [9.632, 1.418, 23.816], [8.487, 3.173, 23.402], [3.337, 0.808, 16.887], [1.984, 3.176, 21.808], [1.985, 3.144, 19.647], [4.789, 4.996, 18.591], [7.239, 3.172, 21.816], [6.114, 1.349, 20.172], [9.96, 3.176, 22.012], [0.774, 1.481, 20.241], [10.103, 4.872, 18.142], [9.953, 10.172, 21.999], [7.193, 8.422, 23.766], [6.086, 6.682, 15.84], [1.984, 10.169, 21.807], [1.988, 6.671, 21.808], [7.304, 3.07, 19.686], [7.711, 6.803, 19.715], [4.378, 1.426, 23.82], [4.843, 8.458, 18.345], [3.236, 6.671, 23.395], [4.172, 6.002, 16.749], [4.635, 1.404, 18.483], [2.053, 6.574, 19.719], [0.306, 8.689, 15.788], [9.496, 6.826, 18.556], [8.766, 4.012, 14.323], [0.574, 4.926, 22.293], [8.504, 0.677, 16.058], [1.94, 8.424, 23.764], [6.962, 4.922, 16.072], [1.241, 8.395, 20.11], [8.487, 10.171, 23.396], [7.19, 1.426, 23.775], [9.34, 7.804, 16.789], [3.722, 9.91, 19.083], [4.38, 4.918, 23.815], [0.573, 8.425, 22.289], [5.822, 8.423, 22.296], [8.556, 4.661, 19.415], [0.674, 10.396, 18.086], [6.344, 6.646, 18.134], [3.256, 1.626, 19.871], [0.216, 3.007, 12.662], [2.638, 9.618, 14.632], [5.189, 4.122, 13.342], [3.394, 3.268, 17.726], [6.998, 9.898, 16.192], [2.794, 8.238, 17.236], [7.468, 2.193, 12.638], [1.815, 9.932, 16.443], [8.856, 3.596, 12.408], [2.188, 6.664, 15.106], [9.804, 1.478, 17.326], [5.397, 8.543, 16.398], [8.19, 9.134, 17.824], [0.242, 2.968, 9.483], [1.365, 8.081, 14.192], [8.978, 3.42, 16.97], [2.432, 5.959, 10.346], [4.217, 10.494, 13.79], [3.283, 4.708, 19.869], [8.564, 10.328, 11.316], [0.201, 1.264, 10.308], [1.601, 5.981, 17.714], [2.436, 2.512, 16.114], [0.731, 4.935, 20.036]]}, "run_times": ["melt and quench of 2 cells with the learned potential PET-MAD, 64 runs (166 atoms): 2,126 to 6,181 s each on 4 vCPUs (AMD EPYC, Intel Xeon).", "r²SCAN relaxation, 127 runs (166 atoms): 137 to 1,280 s each on 16 vCPUs (AMD EPYC, Intel Xeon).", "HSE06 single point, 4 runs (166 atoms): 487 to 764 s each on 16 vCPUs (AMD EPYC, Intel Xeon)."]}